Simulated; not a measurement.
{"property": "capture of carriers at a defect's level", "host": "hafnon, HfSiO₄", "formula": "HfSiO4", "space_group": "I4_1/amd", "defect": "Bi on a site of Hf", "symbol": "Bi_Hf", "level": "(0/-1)", "series": ["Capture at the levels of Bi_Hf in hafnon, HfSiO₄", "Capture at the (0/-1) level of Bi_Hf in hafnon, HfSiO₄, alone and with a neighbouring defect", "Capture at the (0/-1) level of defects on a site of Hf in hafnon, HfSiO₄", "Capture at the (0/-1) level of Bi on a cation's site, in several hosts"], "method": "Every value is calculated by DFT, and not measured, in our plane-wave PAW DFT code. Each is under its method's name: the screened hybrid HSE06; DD-r²SCAN, which is r²SCAN with a share of 1/ε∞ = 0.269 of unscreened exact exchange; the middle-range hybrid HISS; or plain r²SCAN, whose gap is too narrow. The cell has 180 sites, on r²SCAN's lattice, with one mean-value k-point and smooth cutoffs centred on 510 eV (HSE06 and HISS) and 540 eV (DD-r²SCAN and r²SCAN). Each charge's start came from a search of many sites, shapes and spins in r²SCAN and HSE06. HSE06 relaxed those starts. To find two states that a downhill path joins, one charge's structure is then given the other charge and relaxed. Each method relaxed both states at those spins, and followed each along the line through the minima, with closed shells kept unpolarised. Lower electronic states were searched for at both minima's structures, and not at the other points. The points take a looser SCF tolerance than the default, which moved a test's energy by under 0.2 meV. Where the carrier leaves its orbital on the defect, the difference of the two curves is extended as a straight line. Levels have Kumagai and Oba's correction (Phys. Rev. B 89, 195205), and count from that method's own band edges. The ions beyond the cell are added, as a second vibration that a point charge displaces, to the relaxation energies, Huang–Rhys factors, light, barriers and cross-sections. Cross-sections follow Alkauskas, Yan and Van de Walle (Phys. Rev. B 90, 075202), on each method's anharmonic curves. All take HSE06's electron–phonon coupling with the bands within 26 meV of the edge, uncorrected for the cell's charge, and a point charge's Sommerfeld factor at HSE06's harmonic mean mass. That analysis is by our own code. There is no spin–orbit coupling, dispersion term, vibrational entropy or narrowing of the gap by vibrations.", "lab_check": {"result": "This kind missed most of the marks that were set before it was compared with measurements. Only its levels passed. The figures are HSE06's, mostly for Si, Ge and GaN, and no gate oxide or silicon nitride was checked.", "levels": "Passed in HSE06 and DD-r²SCAN, and missed in the other two. 55 of 57 were found, and missed by 0.13 eV on average (10% of the gap), and by up to 0.67. DD-r²SCAN's missed by 0.13, HISS's by 0.18 and r²SCAN's by 0.28. Differences within a host missed by 0.14 eV, which is 90% of their mean size, though those over 0.2 eV had the right sign in 93% of pairs. The only three in oxides (Ga₂O₃ and ZnO) were all about 0.4 eV too shallow (34 to 71% of their depth). HSE06's gaps of GaN and AlN are 8% too narrow, and the other hybrids' 5 to 16% too wide. Oxides' gaps may be further off.", "relaxation_energies": "Missed. 20 were too large by 0.17 eV on average (53% of the measured mean), as an offset and not a factor, and the other hybrids' were larger still. In GaN about 0.07 eV of that comes from how the measured ones are defined. Changes within a host were good to 28%, and those over 0.1 eV had the right sign in 96% of pairs. Ten phonon energies were 37% too low, largely as they leave out the ions beyond the cell.", "light": "Missed. All 16 energies were too low, by 0.45 eV on average (17%; DD-r²SCAN's missed by 12% and HISS's by 11%) and by up to 1.3 in ZnO, though changes over 0.2 eV within a host all had the right sign. Ten widths in GaN were within 11% on average, but their order was unreliable.", "cross_sections": "Missed badly. 30 of 44 got a value. The 16 that release under three times their relaxation energy were off by a median factor of 10, and by up to 10⁵. The other 14 were off by a median factor of about 6,000, and by up to 10¹⁰ or more, nearly all too low, as were all 7 at attractive centres.", "barriers": "Missed. The cross-sections' own had a value for only 11, which missed by 0.02 eV on average, or as much as their size. Of the 16 classical barriers on the curves, 8 were under 0.1 eV, and the rest were 0.12 to 2.3 eV. So a high barrier or a small cross-section here doesn't show that the real capture is slow."}, "known_error": "A random sample, of 69 levels of 25 defects, was repeated in HSE06 in a cell about twice as large, at one k-point. In gaps over 2 eV the levels moved by 0.3% of the gap on average, the relaxation energies by 1.5% of their mean and the barriers by 5% of theirs. In narrower gaps those were 1.3%, 7% and 27%, the last mostly in a few cases. Cross-sections typically moved under twofold, but at worst by over 10⁵ (in Ge). By the later, fuller set of those repeats, about one in nine distances between the minima, and one in seven Huang–Rhys factors, moved by 10% or more. Searching 26 crossings in all coordinates changed their barriers by about 20% of their mean, and lowered 5 by over 0.1 eV. In a small cell, VASP's HSE06 repeated 172 sums of the two relaxation energies to 0.3% of their mean in the wider gaps, and to 0.5% in the narrower. In one more it ended in another electronic state, and was 55% higher. A barrier that rests on an extended curve is rough. Searching 47 defects again, with three times the random moves, found a state that was over 0.1 eV lower at 5 of their 154 stable charges (3%), all in oxides.", "definitions": "Q is the mass-weighted distance along the straight line from the higher charge's minimum (x = 0) to the lower's (x = 1). A charge's relaxation energy is its energy at the other's structure above its own minimum. Its phonon energy is from the cell's curvature along Q about that minimum, and its Huang–Rhys factor counts the phonons in its relaxation. A barrier on the curves is the least classical energy at which the two states meet, with the carrier at its band's edge. Tunnelling or a crossing off the line can make a real activation energy far lower, and a repulsive centre's field adds to it. Marcus's is (released − λ)²/4λ, for the mean relaxation energy λ, where the two are within twofold. A capture is inverted if it releases more than the final charge's relaxation energy. Light's energies are vertical ones, between the level and that band's edge. They're given where they lie in the gap and both charges keep the carrier on the defect, and don't show that it glows. A width is at half height, for a Gaussian. It takes one vibration along the line for all those in the cell, and so is narrower than they would give wherever soft and stiff ones both take part. A cross-section is for direct capture by many phonons alone, into one final structure, and is the coefficient over √(3kT/m), with the density-of-states mass. It leaves out capture through excited or hydrogen-like states, other vibrations, Auger capture and light, so a real one can be far larger. The carrier is taken to be in its band, though many oxides trap holes by themselves. A host's atom between the sites, with an empty site beside it, has sometimes just swung aside by about 1 Å, with its bonds whole. A small v is a vacancy.", "band_gap_eV": {"HSE06": 7.24, "DD-r²SCAN": 8.59, "HISS": 8.21, "r²SCAN": 5.99}, "level_above_valence_band_eV": {"HSE06": 2.06, "DD-r²SCAN": 2.71, "HISS": 2.55, "r²SCAN": 1.41}, "distance_between_the_minima_u½Å": {"HSE06": 1.45, "DD-r²SCAN": 1.52, "HISS": 1.56, "r²SCAN": 1.35}, "longest_move_of_an_atom_Å": {"HSE06": 0.08, "DD-r²SCAN": 0.08, "HISS": 0.09, "r²SCAN": 0.07}, "part_of_each_relaxation_energy_from_ions_beyond_the_cell_eV": 0.31, "states": [{"charge": 0, "net_spin_μB": 1, "structure_in_HSE06": "One Bi lies on an 8-fold site of Hf, with 8 O at 2.21 to 2.35 Å.", "relaxation_energy_eV": {"HSE06": 0.89, "DD-r²SCAN": 0.97, "HISS": 1.01, "r²SCAN": 0.79}, "phonon_energy_meV": {"HSE06": 50, "DD-r²SCAN": 51, "HISS": 51, "r²SCAN": 49}, "Huang_Rhys_factor": {"HSE06": 15.0, "DD-r²SCAN": 16.0, "HISS": 17.0, "r²SCAN": 13.0}}, {"charge": -1, "net_spin_μB": 0, "structure_in_HSE06": "One Bi lies on an 8-fold site of Hf, with 8 O at 2.28 to 2.43 Å.", "relaxation_energy_eV": {"HSE06": 0.98, "DD-r²SCAN": 1.06, "HISS": 1.11, "r²SCAN": 0.88}, "phonon_energy_meV": {"HSE06": 51, "DD-r²SCAN": 51, "HISS": 52, "r²SCAN": 51}, "Huang_Rhys_factor": {"HSE06": 17.0, "DD-r²SCAN": 18.0, "HISS": 19.0, "r²SCAN": 15.0}}], "electron_capture": {"reaction": "Bi_Hf(0) + e⁻ → Bi_Hf(-1)", "centre": "neutral", "energy_released_eV": {"HSE06": 5.18, "DD-r²SCAN": 5.87, "HISS": 5.66, "r²SCAN": 4.59}, "barrier_on_the_curves_eV": {"HSE06": "over 2.5", "DD-r²SCAN": "over 2.5", "HISS": "over 2.5", "r²SCAN": "over 2.5"}, "Marcus's_barrier_eV": {"HSE06": "over 2.5", "DD-r²SCAN": "over 2.5", "HISS": "over 2.5", "r²SCAN": "over 2.5"}, "emitted_light_eV": {"HSE06": 4.2, "DD-r²SCAN": 4.81, "HISS": 4.56, "r²SCAN": 3.71}, "its_width_at_0_K_eV": {"HSE06": 0.61, "DD-r²SCAN": 0.63, "HISS": 0.64, "r²SCAN": 0.58}, "absorbed_light_that_frees_the_carrier_eV": {"HSE06": 6.08, "DD-r²SCAN": 6.84, "HISS": 6.67, "r²SCAN": 5.38}, "doubts_on_the_cross_section": "In HSE06 the capture releases over three times its relaxation energy, where one vibration gives far too little, and other routes usually take over. The coupling along the line is very weak, as it is where symmetry forbids it, so other vibrations, or a band just past the edge, may carry the capture.", "direct_multiphonon_cross_section_at_300_K_cm²": {"HSE06": "under 1e-24", "DD-r²SCAN": "under 1e-24", "HISS": "under 1e-24", "r²SCAN": "under 1e-24"}, "in_HSE06": {"coupling_eV_per_u½Å": 0.0016, "coupling_taken_at": "Bi_Hf(-1)", "Sommerfeld_factor_at_300_K": 1.0}}, "hole_capture": {"reaction": "Bi_Hf(-1) + h⁺ → Bi_Hf(0)", "centre": "attractive", "energy_released_eV": {"HSE06": 2.06, "DD-r²SCAN": 2.71, "HISS": 2.55, "r²SCAN": 1.41}, "Marcus's_barrier_eV": {"HSE06": 0.34, "DD-r²SCAN": 0.71, "HISS": 0.52, "r²SCAN": 0.1}, "emitted_light_eV": {"HSE06": 1.17, "DD-r²SCAN": 1.75, "HISS": 1.54, "r²SCAN": 0.62}, "its_width_at_0_K_eV": {"HSE06": 0.55, "DD-r²SCAN": 0.57, "HISS": 0.58}, "absorbed_light_that_frees_the_carrier_eV": {"HSE06": 3.04, "DD-r²SCAN": 3.77, "HISS": 3.65, "r²SCAN": 2.29}, "doubts_on_the_cross_section": "The coupling along the line is very weak, as it is where symmetry forbids it, so other vibrations, or a band just past the edge, may carry the capture. An attractive centre often captures much faster through its hydrogen-like states.", "direct_multiphonon_cross_section_at_300_K_cm²": {"HSE06": 6.4e-21, "DD-r²SCAN": 3.6e-24, "HISS": 1.1e-22, "r²SCAN": 1e-18}, "its_range_among_the_hybrids_in_decades": 3.2, "in_HSE06": {"coupling_eV_per_u½Å": 0.0003, "coupling_taken_at": "Bi_Hf(0)", "Sommerfeld_factor_at_300_K": 21.0, "coefficient_at_300_K_cm³_per_s": 3.9e-14, "cross_section_cm²": {"150 K": 6.4e-21, "450 K": 1.1e-20}, "its_activation_energy_near_300_K_eV": 0.02}}, "agreement_between_methods": {"the_level_lies": {"in the gap's lower half": "HSE06, DD-r²SCAN, HISS and r²SCAN"}, "the_lower_barrier_on_the_curves_is": {"the hole's": "HSE06, DD-r²SCAN, HISS and r²SCAN"}, "the_electron's_capture_is": {"inverted": "HSE06, DD-r²SCAN, HISS and r²SCAN"}, "the_hole's_capture_is": {"inverted": "HSE06, DD-r²SCAN, HISS and r²SCAN"}, "range_of_λ_among_the_hybrids_as_percent_of_its_mean": 12}, "atoms_in_HSE06": {"orbital_that_takes_the_carrier": "By Löwdin's projections at x = 0.5 and one k-point, which can make like atoms differ, it has 32% on Bi1 (mostly s), 8% on O3 (mostly p), 8% on O2 (mostly p), 8% on O4 (mostly p), 8% on O1 (mostly p) and 5% on O7 (mostly p), and 1% on the half of the atoms that is furthest from the defect.", "bonds_and_near_distances_that_change_most_Å_from_0_to_-1": ["O5–Bi1 2.352 → 2.432", "O6–Bi1 2.353 → 2.432", "O7–Bi1 2.353 → 2.432", "O8–Bi1 2.353 → 2.432", "O3–Bi1 2.206 → 2.279", "O2–Bi1 2.206 → 2.279"], "columns": "atom | place at x = 0, in Å from the defect's middle | move to x = 1, in Å | moments at x = 0 and 1, in μB | Bader charges likewise", "nearest_atoms": ["Bi1 | 0.00 0.00 0.00 | 0.00 0.00 0.00 | 0.26 0.00 | 2.46 2.18", "O1 | 2.17 0.00 0.38 | 0.07 0.00 -0.01 | 0.10 0.00 | -1.48 -1.54", "O2 | 0.00 -2.17 -0.38 | 0.00 -0.07 0.01 | 0.10 0.00 | -1.48 -1.54", "O3 | 0.00 2.17 -0.38 | 0.00 0.07 0.01 | 0.10 0.00 | -1.48 -1.54", "O4 | -2.17 0.00 0.38 | -0.07 0.00 -0.01 | 0.10 0.00 | -1.48 -1.54", "O5 | 0.00 -1.25 1.99 | 0.00 -0.03 0.07 | 0.06 0.00 | -1.51 -1.54", "O6 | 0.00 1.25 1.99 | 0.00 0.03 0.07 | 0.06 0.00 | -1.51 -1.54", "O7 | 1.25 0.00 -1.99 | 0.03 0.00 -0.07 | 0.06 0.00 | -1.51 -1.54", "O8 | -1.25 0.00 -1.99 | -0.03 0.00 -0.07 | 0.06 0.00 | -1.51 -1.54"]}, "curves_in_HSE06": {"columns": "x | Q in u½Å | the cell's energy in eV above its own minimum, of Bi_Hf(0) | of Bi_Hf(-1). Brackets mark a point that the curve leaves out, as one charge's electrons are changing their state there or before it, and a dash one that wasn't obtained.", "points": ["-1.93 | -2.80 | 2.613 | 6.266", "-1.44 | -2.09 | 1.412 | 4.264", "-0.96 | -1.39 | 0.611 | 2.704", "-0.48 | -0.70 | 0.148 | 1.509", "0.00 | 0.00 | 0.000 | 0.676", "0.25 | 0.36 | 0.039 | 0.377", "0.50 | 0.73 | 0.152 | 0.166", "0.75 | 1.09 | 0.337 | 0.041", "1.00 | 1.45 | 0.589 | 0.000", "1.46 | 2.12 | 1.220 | 0.136", "1.97 | 2.86 | 2.137 | 0.593", "2.51 | 3.64 | (3.246) | 1.393", "3.08 | 4.46 | – | 2.591"]}, "host_crystal": {"primitive_cell_Å": ["3.2906 3.2906 2.9854", "-3.2906 -3.2906 2.9854", "3.2906 -3.2906 -2.9854"], "supercell_matrix": [[3, 1, 1], [-1, 0, 2], [-2, -3, -2]], "nearest_image_Å": 13.7, "means_over_directions_in_r²SCAN": {"optical_permittivity": 3.72, "static_permittivity": 11.6, "mean_longitudinal_optical_phonon_meV": 95}, "masses_of_one_band_and_valley_in_HSE06": {"electron": {"density_of_states": 6.1, "harmonic_mean": 2.6}, "hole": {"density_of_states": 3.6, "harmonic_mean": 2.3}}}, "run_times": ["HSE06 relaxation and search for lower electronic states in our DFT code, 3 runs (180 atoms): 28 to 35 s each on one H100.", "HSE06 in our DFT code: both charges' relaxations, the points of both curves, and the searches for lower electronic states (180 atoms): 220 s on one H100.", "HSE06 relaxation of the perfect supercell, and band edges in the primitive cell, in our DFT code (180 atoms): 23 s on one H200.", "HSE06 electron–phonon couplings with the band edges in our DFT code (180 atoms): 304 s on one H100.", "DD-r²SCAN in our DFT code: both charges' relaxations, the points of both curves, and the searches for lower electronic states (180 atoms): 298 s on one H100.", "DD-r²SCAN relaxation of the perfect supercell, and band edges in the primitive cell, in our DFT code (180 atoms): 21 s on one H200.", "HISS in our DFT code: both charges' relaxations, the points of both curves, and the searches for lower electronic states (180 atoms): 282 s on one H100.", "HISS relaxation of the perfect supercell, and band edges in the primitive cell, in our DFT code (180 atoms): 57 s on one H200.", "r²SCAN in our DFT code: both charges' relaxations, the points of both curves, and the searches for lower electronic states (180 atoms): 1,229 s on 32 vCPUs (AMD EPYC 9755).", "r²SCAN relaxation of the perfect supercell, and band edges in the primitive cell, in our DFT code (180 atoms): 29 s on 32 vCPUs (AMD EPYC)."]}